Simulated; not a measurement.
{"formula": "YOF", "space_group": "R-3m", "property": "point defect", "of": {"defect": "interstitial Ta"}, "method": {"name": "HSE06 supercell at one k-point, with the atoms relaxed from where r²SCAN left them after a search in PBEsol, and corrected for its size, with r²SCAN's changes of energy in a larger supercell of 132 atoms", "program": "VASP 6.6.1, with our DFT code for the band gap and the permittivities, and pydefect 0.10.1 for the correction", "known_error": "Twelve levels of V to Ni in five semiconductors, none an oxide or halide, lay 0.2 eV too near the valence band on average and up to 0.75; those tests had no larger supercell, no relaxation in the hybrid and no 4d or 5d guest. This method failed a later check on impurities of many sorts, though it would have passed without the cases in Ge. It missed 11 of 52 measured levels, and we allowed at most a fifth. With each missed one put at a band edge, it was off by 17% of the gap on average, and a guess of mid-gap by 24%. That leaves out 54 more, which it hadn't settled or hadn't been run for. Of the 33 in hosts other than Ge it missed 2, and was off by 9%, against that guess's 24%."}, "notes": ["Charges from +5 to +1 were calculated, in a supercell of 66 atoms whose images lie 10.0 Å apart. There, at one mean-value k-point, away from Γ, VASP relaxed 15 defect structures with PBEsol, and then, with r²SCAN, the best at each charge that the defect held. A relaxation stops, often at its first step in the second functional, once it is predicted to gain under 4 meV more in the first or 8 meV in the second, and that gain is counted. One that runs out of steps may have up to 50 meV left. The size correction (after Kumagai and Oba) uses a static permittivity of 11.7 to 12.5 by axis.", "Each charge's spin was chosen at a k-point that splits degenerate levels, and in PBEsol unless another came close there, so a higher one may be the true one. Only its likeliest places were calculated, so a lower one may have been missed. Only the nearest neighbours are listed, so longer bonds may be left out.", "Spin–orbit coupling is left out, though it is strong in the 5d shell of Ta, so any level or spin that involves that shell is less sure.", "The remaining notes are on the crystal's structure and ground state.", "The gap in r²SCAN is typically 20 to 30% too narrow, by our tests."], "caution": "Some of these results are doubtful; see the notes after them.", "structure": {"cell": {"a": 3.797, "c": 18.905}, "sites": [["Y", "6c", 0, 0, 0.2415], ["O", "6c", 0, 0, 0.1213], ["F", "6c", 0, 0, 0.3696]], "relaxed_in": "r²SCAN", "starting_structure": "a measured one from the Crystallography Open Database"}, "values": {"host_band_gap_eV": 6.64, "stable_charges": [5, 3, 2, 1, 0], "further_charges_may_be_stable": true, "transition_levels": [{"charges": "+5/+3", "above_valence_band_eV": 2.47, "below_conduction_band_eV": 4.17}, {"charges": "+3/+2", "above_valence_band_eV": 3.63, "below_conduction_band_eV": 3.01}, {"charges": "+2/+1", "above_valence_band_eV": 4.0, "below_conduction_band_eV": 2.65}, {"charges": "+1/0", "above_valence_band_eV": null, "below_conduction_band_eV": null}], "capture_of_a_carrier": {"charge_before": 2, "captures": "hole", "zero_phonon_line_eV": 3.63, "relaxation_energy_eV": 0.79, "mean_phonon_energy_meV": 61, "huang_rhys_factor": 13.0, "classical_barrier_to_nonradiative_capture_eV": 2.55, "emission_peak_if_radiative_eV": 2.84, "emission_width_at_300_K_eV": 0.57}}, "ground_state": {"method": "r²SCAN", "program": "our DFT code", "energy_above_hull_meV_per_atom": 0, "magnetic_order": "none"}, "notes_on_the_results": {"notes": ["VASP then relaxed the perfect cell and five of the defect's structures in HSE06, on the same lattice. The perfect cell's atoms moved by up to 0.01 Å, which gained 0.02 eV, and the defect's structures were given the same moves beforehand. The valence-band top is the perfect cell's highest level, moved by r²SCAN's step from its k-point to the true top, and the gap of 6.6 eV is HSE06's by our DFT code.", "With r²SCAN, VASP also relaxed the states that are stable or nearly so in a larger supercell, of 132 atoms whose images lie 12.8 Å apart, and corrected them likewise. That changed their energies by −0.60 eV at +5, −0.33 eV at +4, −0.30 eV at +3, −0.14 eV at +2 and −0.03 eV at +1. HSE06 wasn't run in that cell, and its energies at those charges are given the same changes. A still larger cell might move a level by up to as much again, either way.", "As the Fermi level rises through the gap, the defect's charge goes from +5 to +3, then +2, then +1, then 0. (+5/+3) lies 2.47 eV above the valence-band top and 4.17 eV below the conduction-band bottom. It takes more than one electron at once (negative U), and there the charge +4 lies 0.15 eV higher. (+3/+2) lies 3.63 eV above the valence-band top and 3.01 eV below the conduction-band bottom. (+2/+1) lies 4.00 eV above the valence-band top and 2.65 eV below the conduction-band bottom. (+1/0) isn't settled: at a charge of 0, its electron might trap itself in so polar a crystal, and no distortion that would trap it was calculated. It isn't known whether the defect can turn negative.", "Counting from the valence-band top, the study from r²SCAN's energies, in the same gap, has (+5/+3) at 2.41 eV; (+3/+2) at 3.56 eV; (+2/+1) at 3.90 eV; (+1/0) not settled.", "At a charge of +3, with two unpaired electrons and 70% of the atoms' spin on one Ta, it has 6 O at 2.19 Å and 2 F at 2.31 Å. At a charge of +2, with one unpaired electron and 66% of the atoms' spin on one Ta, it has 6 O at 2.23 Å and 2 F at 2.32 Å. At a charge of +1, it has 6 O at 2.26 Å and 2 F at 2.34 Å. At a charge of +5, it has 6 O at 1.98 to 2.01 Å.", "The defect's own relaxation in HSE06 gained 0.04 eV at +5, 0.02 eV at +4, 0.02 eV at +3, 0.01 eV at +2 and 0.01 eV at +1.", "At a charge of +2 the defect can capture a hole from the valence-band top, which frees 3.63 eV. The atoms then move, by 1.3 amu^½ Å in mass-weighted distance, and give 0.79 eV to phonons, so the emission peaks at 2.84 eV. Of that relaxation, 0.43 eV is the correction for the cell's size, mostly for the ions' polarisation beyond it. The motion and its forces are only those within the cell. By the forces that set off that motion, the phonons' mean energy is 61 meV, and so the Huang–Rhys factor is 13. That makes the band 0.52 eV wide at half its height in the cold, and 0.57 eV at 300 K. The two states' parabolas cross 2.6 eV up, which is the classical barrier to capture without light. Any error in HSE06's gap passes into these energies. Stiff modes rule the phonons' mean energy, so the Huang–Rhys factor is a lower bound. This isn't the light of a transition within Ta's own d or f shells, which wasn't calculated. In our one test, HSE06 put the emission of C in GaN 0.6 eV too low.", "Where Ta has a partly filled d or f shell, its levels are less sure, since its starting structures and spins come from semilocal functionals, and a hybrid too can misplace such a shell. At a charge of +5 the correction for the cell's size is 5.3 eV. It takes the charge as a point, and hasn't been tested here at so high a charge, so what rests on that state is less sure than usual.", "HSE06 often makes so wide a gap too narrow, by a few tenths of an eV or, in the widest, by over 2 eV, so levels may lie further from one edge or both than is given, and one just inside the true gap may be missed.", "The functionals r²SCAN, HSE06 and DD-RSH-CAM agree that this defect can turn positive (a donor level), and that it is stable at a charge of +5, +3, +2, +1 and 0. A level counts here however deep it is, and needn't dope the crystal. Further charges may be stable in each. Of the levels that can be compared, (+5/+3) differs most: r²SCAN, HSE06 and DD-RSH-CAM put it 36%, 37% and 44% of the way up their gaps, and differ by 8% of the gap. Levels that aren't settled in r²SCAN, HSE06 or DD-RSH-CAM are left out of this comparison, and the functionals may differ more on those. These results aren't independent: each hybrid starts from r²SCAN's structures and spins and tries no other charge, and r²SCAN takes HSE06's band edges.", "Across a series of dopants between the atoms in this crystal, r²SCAN, HSE06 and DD-RSH-CAM mostly agree on the trend of the levels that all three give as values. Among 5 dopants, 20 pairs of those levels have the same charges and lie at least 5% of the gap apart in some functional, and all three put 18 of these pairs in the same order. That leaves out any level that one of them doesn't settle, on which they may agree less. On whether a dopant can turn positive, negative, both or neither anywhere in the gap, they agree for 5 of the 5 whose stable charges all three give."]}, "run_times": {"this_property": ["Our DFT code, r²SCAN single point (6 atoms, 108 k-points): 3 s on 4 vCPUs (AMD EPYC).", "Our DFT code, HSE06 single point with band energies (6 atoms, 64 k-points, bands at 4 k-points): 24 s on 16 vCPUs (Intel Xeon).", "Our DFT code, r²SCAN single point with band energies (6 atoms, 256 k-points, bands at 4 k-points): 3 s on 4 vCPUs (AMD EPYC).", "Our DFT code, r²SCAN DFPT Γ-point phonons, permittivity and Born charges with their ground state (6 atoms, 108 k-points, further k-points of its own for the field's response): 9 s on 4 vCPUs (AMD EPYC).", "pydefect, finite-size charge corrections, 32 runs: 2 to 3 s each on 4 vCPUs, summing to 72 s.", "Its runs, timed or not, include those on the perfect crystal, and the semilocal search for the defect's structures."]}}